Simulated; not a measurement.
{"formula": "SrS", "space_group": "Fm-3m", "property": "the gap in a hybrid that is tuned to an exact condition in this crystal", "method": {"name": "an optimally tuned hybrid, starting from the crystal as relaxed in r²SCAN+rVV10", "program": "Our DFT code; Quantum ESPRESSO 7.5 and the patched development version 8.0dev_s227 for the tuning; Wannier90 4.0.3", "run_in": "an optimally tuned hybrid with spin–orbit coupling", "in_general": "It is a PBE-based variant of Wing et al.'s hybrid (arXiv:2012.03278). Exact exchange has a share 1/ε∞ at long range. At short range it is tuned until removing an electron from a valence Wannier function costs its level's depth. Elements beyond Ni bring spin–orbit coupling. On 16 simple solids' measured cells, ours missed measured gaps by 0.13 eV on average, 0.4 at worst, allowing for omitted zero-point motion. Quantum ESPRESSO gives the energies, Wannier90 the function, pydefect the images' term and our DFT code the bands. Our own scripts find the share and the function's level and spread, and take spin–orbit coupling and off-mesh edges from a simpler hybrid.", "caveats": ["With r²SCAN's permittivity in place of a hybrid's, this version's gaps lay 0.1 eV under the published method's on average in 16 solids, and 0.3 eV under at most."]}, "notes": ["The crystal as relaxed in r²SCAN+rVV10 was calculated, with no atom moved, in a hybrid based on PBE whose share of exact exchange changes smoothly with the distance between electrons, from one value to another, and is half-way at 1.3 Å. That distance, set by a range parameter of 0.2 per bohr, is held fixed. Quantum ESPRESSO and Wannier90 tuned the share, and our DFT code gave the bands.", "The share at short range was tuned on a Wannier function of the topmost isolated valence bands (3 per formula unit), the one whose mean level was highest in a first trial. Its centre is at S, and its spread is 2.25 Å²."], "values": {"band_gap_by_the_optimally_tuned_hybrid_in_eV": 4.31, "excess_of_the_least_direct_gap_over_the_band_gap_by_the_optimally_tuned_hybrid_in_eV": 0.54, "tuned_share_of_exact_exchange_at_short_range_in_%": 35.9, "spread_of_the_Wannier_function_that_it's_tuned_on_in_Å²": 2.25}, "structure": {"cell": {"a": 6.017}, "sites": [["Sr", "4a", 0, 0, 0], ["S", "4b", 0.5, 0.5, 0.5]], "relaxed_in": "r²SCAN+rVV10", "starting_structure": "a measured one from the Crystallography Open Database"}, "notes_on_the_results": {"notes": ["At long range the share is 23.3%, the inverse of the electronic permittivity, which by perturbation theory in r²SCAN is 4.29.", "In exact theory, taking an electron out of the highest filled level costs just that level's depth. A solid's bands are too spread out to show whether a hybrid obeys this, so it is asked of the function. In a cell of 26 atoms, with 0.54 eV added for the hole's periodic images, taking the electron out cost 0.14 eV more than the depth at a share of 29%, and within 0.01 eV of the depth at a share of 36%. A straight line through those gives the tuned share, 35.9%. An error of a tenth in the images' term would move that by 2.7 points.", "Band gap in the tuned hybrid, with spin–orbit coupling: 4.31 eV, indirect, from Γ to X. The least direct gap is 4.85 eV, at X. Without the coupling the band gap is 4.35 eV."]}, "run_times": {"this_calculation": ["Our DFT code, r²SCAN DFPT permittivity and Born charges with their ground state (2 atoms, 6×6×6 k-mesh, 6×6×6 k-mesh for the field's response in a reduced basis): 9 s on 4 vCPUs (Intel Xeon).", "pydefect, image-charge correction: 2 s on 4 vCPUs (AMD EPYC).", "Our DFT code, PBE-based global hybrid single point (2 atoms, 6×6×6 k-mesh): 7 s on 16 vCPUs (Intel Xeon).", "Our DFT code, range-separated hybrid single point (2 atoms, 6×6×6 k-mesh): 3 s on 16 vCPUs (Intel Xeon).", "Our DFT code, r²SCAN+SOC single point with band energies (2 atoms, 5×5×5 k-mesh, with a search for the band edges over many further k-points): 4 s on 4 vCPUs (Intel Xeon).", "Our DFT code, PBE-based global hybrid+SOC single point (2 atoms, 6×6×6 k-mesh): 7 s on 16 vCPUs (Intel Xeon)."]}}